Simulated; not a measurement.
{"formula": "TaAs", "space_group": "P-6m2", "property": "orbital make-up of the electronic states", "method": {"name": "r²SCAN, with Löwdin's projections of the states", "program": "our DFT code", "known_error": "In our tests on 61 crystals, our DFT code and VASP agreed within 0.05 eV on a centre and 1 point on a share nine times in ten, but another choice of orbitals often changes a share by 10 to 60% of itself, and typically moves a centre by 0.1 eV, or by 0.3 for an early metal's d and 0.7 for a metal's p."}, "notes": ["Our DFT code projects the states on free atoms' orbitals, made orthogonal by Löwdin's method, and our own script averages over energy, so counts and shares are approximate.", "A shell's centre is the mean energy of the middle 80% of its filled states, over all its element's atoms, and its marks are the means around their 10% and 90% points. Its count includes its share of the bonds, so a formally empty shell has one too.", "Energies are from the Fermi level, and states are counted down to −17 eV. A shell may have gaps between its marks, so its centre is a mean and needn't be a level. Weight in a distant band can pull a mark far out, and the centre too.", "Densities of states are of both spins, and are converged to about 5%, except beside narrow peaks and in dips. Those at the Fermi level are averaged over about 0.1 eV, so beside a steep edge they take in its tail.", "The rest of the states lies in shells that aren't named, such as most elements' outer s, or in no orbital, as between the atoms. Most metals' empty p shells aren't projected on, so their neighbours' counts and shares take in part of that weight.", "These states are calculated without spin–orbit coupling, which would split Ta 5d."], "values": {"filled_shells": {"Ta 5d": {"electrons_per_atom": 4.1, "centre_eV": -2.82, "lower_mark_eV": null, "upper_mark_eV": -0.8}, "As 4s": {"electrons_per_atom": 1.5, "centre_eV": -11.99, "lower_mark_eV": -13.1, "upper_mark_eV": -9.2}, "As 4p": {"electrons_per_atom": 3.6, "centre_eV": -4.12, "lower_mark_eV": -6.4, "upper_mark_eV": -1.8}}, "states_at_the_fermi_level_per_eV_per_atom": 0.14, "mean_states_per_eV_per_atom_in_ranges_from_the_fermi_level": {"−1.5 to 0 eV": 0.64, "−0.3 to 0 eV": 0.14, "0 to 0.3 eV": 0.12, "0 to 1.5 eV": 0.35}, "shares_at_the_fermi_level_percent": {"Ta 5d": 93, "As 4p": 4, "the rest": 2}, "states_at_the_fermi_level_per_eV_per_atom_of_its_element": {"Ta 5d": 0.26, "As 4s": 0.001, "As 4p": 0.011}}, "structure": {"cell": {"a": 3.408, "c": 3.451}, "sites": [["Ta", "1a", 0, 0, 0], ["As", "1d", "1/3", "2/3", 0.5]], "relaxed_in": "r²SCAN", "starting_structure": "a calculated one from the Open Quantum Materials Database"}, "ground_state": {"method": "r²SCAN", "program": "our DFT code", "energy_above_hull_meV_per_atom": 0, "magnetic_order": "none"}, "notes_on_the_results": {"notes": ["Part of Ta 5d lies far down, among the s bands, which pull its lower mark down to −7.9 eV, so that isn't given as a value.", "Within 1.5 eV of the Fermi level the density of states, per eV and atom and averaged over about 0.1 eV, is highest (1.30) at −1.05 eV. It stays above half of that from −1.43 to −0.78 eV. Within 1.5 eV of the Fermi level it is lowest (0.12) at +0.20 eV."]}, "run_times": {"this_property": ["Our DFT code, r²SCAN single point with density of states (2 atoms, 1,440 k-points, 9,196-point k-mesh for the density of states): 12 s on 4 vCPUs (AMD EPYC)."]}}